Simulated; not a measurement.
{"formula": "Mo3Pd2N", "space_group": "P4_132", "property": "orbital make-up of the electronic states", "method": {"name": "r²SCAN, with Löwdin's projections of the states", "program": "our DFT code", "known_error": "In our tests on 61 crystals, our DFT code and VASP agreed within 0.05 eV on a centre and 1 point on a share nine times in ten, but another choice of orbitals often changes a share by 10 to 60% of itself, and typically moves a centre by 0.1 eV, or by 0.3 for an early metal's d and 0.7 for a metal's p."}, "notes": ["Our DFT code projects the states on free atoms' orbitals, made orthogonal by Löwdin's method, and our own script averages over energy, so counts and shares are approximate.", "A shell's centre is the mean energy of the middle 80% of its filled states, over all its element's atoms, and its marks are the means around their 10% and 90% points. Its count includes its share of the bonds, so a formally empty shell has one too.", "What a shell has below the lowest energy that is counted, as in the 2s bands of N, O and F, is left out, so its count can be short.", "Energies are from the Fermi level, and states are counted down to −12 eV. A shell may have gaps between its marks, so its centre is a mean and needn't be a level. Weight in a distant band can pull a mark far out, and the centre too.", "Densities of states are of both spins, and are converged to about 5%, except beside narrow peaks and in dips. Those at the Fermi level are averaged over about 0.1 eV, so beside a steep edge they take in its tail.", "The rest of the states lies in shells that aren't named, such as most elements' outer s, or in no orbital, as between the atoms. Most metals' empty p shells aren't projected on, so their neighbours' counts and shares take in part of that weight."], "structure": {"cell": {"a": 6.823}, "sites": [["Mo", "12d", 0.125, 0.2019, 0.4519], ["Pd", "8c", 0.0601, 0.0601, 0.0601], ["N", "4a", 0.375, 0.375, 0.375]], "relaxed_in": "r²SCAN", "starting_structure": "a measured one from the Crystallography Open Database"}, "values": {"filled_shells": {"Mo 4d": {"electrons_per_atom": 5.0, "centre_eV": -2.85, "lower_mark_eV": -6.2, "upper_mark_eV": -0.6}, "Pd 4d": {"electrons_per_atom": 9.1, "centre_eV": -3.76, "lower_mark_eV": -5.4, "upper_mark_eV": -1.4}, "N 2p": {"electrons_per_atom": 4.0, "centre_eV": -6.13, "lower_mark_eV": -7.6, "upper_mark_eV": -3.1}}, "states_at_the_fermi_level_per_eV_per_atom": 0.27, "mean_states_per_eV_per_atom_in_ranges_from_the_fermi_level": {"−1.5 to 0 eV": 0.8, "−0.3 to 0 eV": 0.5, "0 to 0.3 eV": 0.48, "0 to 1.5 eV": 0.69}, "shares_at_the_fermi_level_percent": {"Mo 4d": 67, "Pd 4d": 19, "N 2p": 4, "the rest": 9}, "states_at_the_fermi_level_per_eV_per_atom_of_its_element": {"Mo 4d": 0.36, "Pd 4d": 0.16, "N 2p": 0.071}}, "ground_state": {"method": "r²SCAN", "program": "our DFT code", "energy_above_hull_meV_per_atom": 0, "magnetic_order": "none"}, "notes_on_the_results": {"notes": ["Within 1.5 eV of the Fermi level the density of states, per eV and atom and averaged over about 0.1 eV, is highest (1.19) at +0.90 eV. Within 1.5 eV of the Fermi level it is lowest (0.27) at the Fermi level."]}, "run_times": {"this_property": ["Our DFT code, r²SCAN single point with density of states (24 atoms, 5×5×5 k-mesh, 10×10×10 k-mesh for the density of states): 83 s on 16 vCPUs (Intel Xeon)."]}}